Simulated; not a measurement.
{"formula": "BaCuP2O7", "space_group": "P-1", "property": "electric field gradients and quadrupole couplings", "method": {"name": "r²SCAN", "program": "dft", "known_error": "In our tests on 74 crystals, none a known magnet or with a U, 83 quadrupole couplings lay typically 10% from the measured ones, but small ones can be far off, and in four salts with nearly degenerate d orbitals Fe's Mössbauer splittings were mostly 1.6 to 3 times too large."}, "notes": ["The gradients are for atoms at rest. Vzz is the tensor's principal value of largest size. A coupling is the size of eQVzz/h, for the isotope's tabulated quadrupole moment Q (Stone, IAEA, INDC(NDS)-0833, 2021). A site's number counts its element's sites in the structure's order.", "The gradients are those of the magnetic state, whose order, uneven filling of the orbitals or slight distortion can give a site a gradient or an asymmetry that the structure's symmetry forbids. Where it makes a site's atoms differ, the largest is given. An NQR line leaves out the hyperfine field of that order, which would split it.", "The remaining notes are on the crystal's structure and ground state.", "r²SCAN can choose the wrong magnetic order, or give one to a crystal that really has none."], "caution": "The crystal's structure or ground state is in some doubt; see the notes after the results.", "values": {"sites": {"Ba": {"Vzz_1e21_V_per_m2": -8.86, "asymmetry": 0.29, "isotope": "137Ba", "quadrupole_coupling_size_MHz": 50.6, "highest_NQR_line_MHz": 25.6}, "Cu": {"Vzz_1e21_V_per_m2": -15.8, "asymmetry": 0.06, "Vzz_axis": "along b", "isotope": "63Cu", "quadrupole_coupling_size_MHz": 84.0, "highest_NQR_line_MHz": 42.1}, "P1": {"Vzz_1e21_V_per_m2": 5.86, "asymmetry": 0.6}, "P2": {"Vzz_1e21_V_per_m2": 5.36, "asymmetry": 0.36}, "O1": {"Vzz_1e21_V_per_m2": 8.89, "asymmetry": 0.58, "isotope": "17O", "quadrupole_coupling_size_MHz": 5.5, "highest_NQR_line_MHz": 1.56}, "O2": {"Vzz_1e21_V_per_m2": 8.71, "asymmetry": 0.75, "isotope": "17O", "quadrupole_coupling_size_MHz": 5.39, "highest_NQR_line_MHz": 1.49}, "O3": {"Vzz_1e21_V_per_m2": 7.96, "asymmetry": 0.25, "isotope": "17O", "quadrupole_coupling_size_MHz": 4.93, "highest_NQR_line_MHz": 1.46}, "O4": {"Vzz_1e21_V_per_m2": 12.0, "asymmetry": 0.67, "isotope": "17O", "quadrupole_coupling_size_MHz": 7.45, "highest_NQR_line_MHz": 2.08}, "O5": {"Vzz_1e21_V_per_m2": 7.72, "asymmetry": 0.13, "isotope": "17O", "quadrupole_coupling_size_MHz": 4.78, "highest_NQR_line_MHz": 1.43}, "O6": {"Vzz_1e21_V_per_m2": 9.02, "asymmetry": 0.56, "isotope": "17O", "quadrupole_coupling_size_MHz": 5.58, "highest_NQR_line_MHz": 1.59}, "O7": {"Vzz_1e21_V_per_m2": 9.58, "asymmetry": 0.57, "isotope": "17O", "quadrupole_coupling_size_MHz": 5.93, "highest_NQR_line_MHz": 1.68}}}, "structure": {"cell": {"a": 5.225, "b": 7.425, "c": 7.598, "alpha": 103.08, "beta": 91.38, "gamma": 95.75}, "sites": [["Ba", "2i", 0.1946, 0.2764, 0.4268], ["Cu", "2i", 0.1803, 0.1441, 0.9018], ["P", "2i", 0.2885, 0.6885, 0.9019], ["P", "2i", 0.3106, 0.7662, 0.283], ["O", "2i", 0.0871, 0.888, 0.2949], ["O", "2i", 0.0908, 0.8325, 0.9163], ["O", "2i", 0.2184, 0.5234, 0.7499], ["O", "2i", 0.2739, 0.6205, 0.0897], ["O", "2i", 0.2983, 0.6564, 0.4275], ["O", "2i", 0.4282, 0.1189, 0.7111], ["O", "2i", 0.4368, 0.2189, 0.1012]], "relaxed_in": "r²SCAN", "starting_structure": "a measured one from the Crystallography Open Database"}, "ground_state": {"method": "r²SCAN", "program": "dft", "energy_above_hull_meV_per_atom": 0, "magnetic_order": "antiferromagnetic"}, "notes_on_the_results": {"notes": ["By Löwdin's projections, Cu's d orbitals hold 9.25 electrons, and dxy + dx²−y² − (dxz + dyz)/2 − dz² is −0.66, with z along the axis of Vzz. These counts move charge from anions to cations, so they compare only between sites with like neighbours, and to about 0.03 electron. A positive imbalance makes Vzz more positive, but uneven p orbitals, which aren't counted, often outweigh it.", "The remaining notes are on the crystal's structure and ground state.", "Without a U, the gap in r²SCAN of a compound with moments on an open d shell can be several times too narrow."]}, "run_times": {"this_property": ["r²SCAN single point with electric field gradients (44 atoms, 72 k-points, spin-polarised): 37 s on 16 vCPUs (AMD EPYC).", "r²SCAN single point (44 atoms, 72 k-points, spin-polarised): 88 s on 16 vCPUs (AMD EPYC).", "Together these used 33 vCPU-minutes."]}}